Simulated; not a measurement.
{"formula": "Li3ScPu2Te6", "space_group": "C2/m", "property": "effective masses", "method": {"name": "r²SCAN+rVV10 without spin–orbit coupling or phonons, as the bare bands' conductivity masses, averaged over each edge's carriers at 300 K", "program": "The DFT code and BoltzTraP2 26.3.1", "known_error": "We have no test on magnets or on bands as narrow as its electrons', whose masses depend strongly on the functional, and whose real carriers often hop as small polarons."}, "notes": ["A carrier's mass is the harmonic mean over directions.", "The distance to the next band is the least at one k-point, among the states within 0.1 eV of the edge.", "The moments are held in their order, which a real crystal may have lost at 300 K. Another order, even of nearly the same energy, can halve or double a heavy mass.", "Values are capped at 50 mₑ. A heavier mass is only rough, and the interpolation's noise can make it far too light.", "In reality an actinide's 5f bands are much changed by spin–orbit coupling and by correlation, which are left out, so the figures for any edge that is made of them are only a rough guide.", "The remaining notes are on the crystal's structure and ground state.", "A partly filled 5f shell has several states in r²SCAN, and a calculation can end in one that is up to 0.1 eV per atom above the lowest, with another gap and another ranking of the magnetic orders.", "With moments on an open 5f shell, the gap in r²SCAN+rVV10 was typically one to two thirds of HSE06's in our tests, both without spin–orbit coupling, which may narrow them.", "With spin–orbit coupling a gap in r²SCAN+rVV10 is usually too narrow, so it needn't be nearer the real one than the gap without.", "r²SCAN+rVV10 can choose the wrong magnetic order, or give one to a crystal that really has none."], "caution": "Some of these results are doubtful; see the notes after them.", "values": {"electron_mass_mₑ": 18, "electron_masses_by_direction_mₑ": {"at 3° from a": 7.8, "at 3° from the normal to the ab plane": "over 50", "along b": "over 50"}, "electron_density_of_states_mass_mₑ": 11, "effective_density_of_conduction_states_at_300_K_per_cm3": 9.3e+20, "distance_to_the_next_conduction_band_of_its_spin_eV": 0.0, "hole_mass_mₑ": 0.62, "hole_masses_by_direction_mₑ": {"along b": 0.29, "at 12° from a": 0.82, "at 12° from the normal to the ab plane": 5.7}, "hole_density_of_states_mass_mₑ": 1.1, "effective_density_of_valence_states_at_300_K_per_cm3": 2.9e+19, "distance_to_the_next_valence_band_of_its_spin_eV": 0.22}, "structure": {"cell": {"a": 7.485, "b": 13.116, "c": 7.389, "beta": 110.19}, "sites": [["Li", "2a", 0, 0, 0], ["Li", "4g", 0, 0.3315, 0], ["Sc", "2d", 0, 0.5, 0.5], ["Pu", "4h", 0, 0.1667, 0.5], ["Te", "4i", 0.2675, 0, 0.7521], ["Te", "8j", 0.2432, 0.3418, 0.7541]], "relaxed_in": "r²SCAN+rVV10", "starting_structure": "a calculated one from the Alexandria database"}, "ground_state": {"method": "r²SCAN+rVV10", "program": "dft", "energy_above_hull_meV_per_atom": 17, "magnetic_order": "antiferromagnetic"}, "notes_on_the_results": {"notes": ["Electrons: 7.78 mₑ at 3° from a, 52 at 3° from the normal to the ab plane and 70 along b, with a harmonic mean of 18.5. Their density-of-states mass, with all bands and valleys, is 11.1 mₑ. At the edge's own wavevector, the next band of its spin lies 0.12 eV higher. Among the states within 0.1 eV of the edge, that vertical distance falls to zero.", "The gap of these bands, 0.56 eV, is well under HSE06's, 1.48, so a light band's mass is probably too light.", "The magnetic cell is twice as large as the crystal's primitive cell. That folds the bands, so the next band can be the same one, brought from another wavevector.", "A check of the slopes at some points suggests that the interpolation makes the electrons about 8% too heavy.", "The remaining notes are on the crystal's structure and ground state.", "The ground state's moments on plutonium are the spins alone, without the orbital moments that spin–orbit coupling brings. The real moments on plutonium, and their order, may be quite different, or they may vanish.", "The ground state's band edges weren't searched for again with spin–orbit coupling, so its gap with that may be too wide."]}, "run_times": {"this_property": ["r²SCAN+rVV10 single point with band energies, 6 runs (24 atoms, 75 k-points, spin-polarised): from 4.0 min (bands at 30 k-points) to 13 min (bands at 320 k-points) on 16 vCPUs (Intel Xeon), summing to 46 min.", "BoltzTraP2, band interpolation and Boltzmann transport (24 atoms, 22 bands, 716 irreducible k-points): 18 s on 4 vCPUs (Intel Xeon).", "Together these used 12 vCPU-hours."]}}